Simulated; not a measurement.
{"property": "adsorption energy", "adsorbate": "B2H6", "adsorbate_name": "diborane", "adsorbate_formula": "H6B2", "surface": "a free monolayer of MoS₂", "series": ["Adsorption of B2H6 on layered materials, changing the material"], "definition": "The energy of the slab with one adsorbate, less those of the relaxed clean slab and the free adsorbate, so that a negative one means binding. It has no zero-point, thermal or spin–orbit term.", "method": "Plane-wave PAW DFT, with a dipole correction and Gaussian smearing of 0.01 eV, extrapolated to none. r²SCAN+rVV10 relaxed the slabs at a cutoff of 570 eV with a shifted 2×2 mesh. rev-vdW-DF2, RPBE-D3, HSE06-D3 and ωB97M-V are self-consistent single points on those structures, at 510 eV (570 for ωB97M-V). D3 is the dftd3 library's, with zero damping for RPBE and Becke–Johnson damping for HSE06. The free adsorbate is in a box, at Γ. The DFT code's cutoffs are the middle of a smooth edge, and its single points have its search for lower electronic states. The slab's runs have no spin, and that with the adsorbate was tested for a magnetic state.", "slab": "The sheet has the bulk crystal's lattice, and one atom is held so that it can't drift. Its cell has 32 S and 16 Mo, and one adsorbate on one side, which is 0.72 per nm².", "search": "The learned potential PET-MAD with D3 proposed poses from 80 starts and 48 further moves. DFT took a few steps in 10 trials, and went on to relax 4. The search was for the whole molecule, and didn't look for its reactions, whose products may lie much lower. Starts were put in contact, so a barrier may lie between the gas and a structure here.", "known_errors": "Against 9 measured energies of hydrocarbons, N₂ and CO on graphite or graphene, r²SCAN+rVV10 passed our check. It missed them by 0.01 eV on average (3% of their mean), and changes between like cases by 0.02 eV (7%). The other methods' errors in the energies were 6% in rev-vdW-DF2 and 6% in RPBE-D3. None of those adsorbates had B, so this case counts as unchecked. In 76 adsorptions of molecules on silicon and, less often, its oxide and nitride, mostly weak ones, the mean differences from our values corrected to CCSD(T) were 8% (0.05 eV) for r²SCAN+rVV10, 10% for rev-vdW-DF2, 12% for ωB97M-V, 15% for RPBE-D3 and 17% for HSE06-D3. In 70 random cases, two searches that were at least as thorough as this one differed by over 0.05 eV in five (by up to 1.2 eV, or about 50%), and in a sixth only one of them found a minimum with the molecule whole. So a lower structure is missed in a few per cent or more. In 25 cases, 1.3 to 2 times the area moved the energy by 0.02 eV on average (1%), and 0.19 at most. In 27 cases on nine crystalline faces, a slab half as thick again moved it by 0.01 eV on average (1%) and 0.08 at most, but on rutile TiO₂(110) the thickness moved it by up to 0.3 eV (12%).", "adsorption_energy_eV": {"r²SCAN+rVV10": -0.21, "rev-vdW-DF2": -0.23, "RPBE-D3": -0.26, "HSE06-D3": -0.32, "ωB97M-V": -0.27}, "agreement": "The 5 functionals agree on the sign. They span 0.11 eV, or 52% of r²SCAN+rVV10's value.", "in_r²SCAN+rVV10": {"geometry": {"about": "A bond here is a distance within 0.4 Å of the sum of two covalent radii, or 0.3 Å with H.", "binding": "No atom of it is within bonding distance of the surface, and it has no ordinary hydrogen bond.", "pair_that_comes_nearest_to_a_bond_ang": {"adsorbate H to surface S": 2.95}, "height_of_its_lowest_B_over_the_outermost_S_ang": 3.34, "its_most_changed_bonds_free_and_adsorbed_ang": {"B–H": [[1.313, 1.316], [1.313, 1.316], [1.188, 1.19], [1.188, 1.19]]}, "largest_move_in_the_slab_but_for_H_ang": {"S": 0.0}, "shortest_distance_to_its_periodic_images_ang": 9.69}, "parts_of_the_energy_eV": {"straining_the_slab": 0.0, "straining_the_adsorbate": 0.0, "joining_the_two_in_those_shapes": -0.21}, "rVV10's_term_within_the_whole_eV": -0.16, "bader_charges_e": {"net_on_the_adsorbate's_atoms": -0.01}, "dipole_of_the_free_adsorbate_debye": 0.0, "shift_of_the_vacuum_level_on_adsorption_eV": -0.01, "structure": {"about": "In Å, from the slab's nearest atom, with z along the outward normal.", "cell_ang": [[12.693, 0.0, 0.0], [-6.346, 10.992, 0.0], [0.0, 0.0, 24.0]], "adsorbate": ["B -2.46 0.87 3.35", "H -3.04 1.85 3.00", "H -1.59 0.54 2.43", "H -3.04 -0.10 3.70", "B -0.71 0.88 3.35", "H -0.12 -0.09 3.69", "H -1.58 1.20 4.28", "H -0.14 1.86 2.99"], "nearest_atoms_of_the_slab": ["S 0.00 0.00 0.00", "S -3.18 0.00 0.00", "S -1.59 2.75 0.00", "S 1.58 2.75 0.00", "S -4.76 2.75 0.00", "Mo -1.59 0.92 -1.55", "S -1.59 -2.75 0.00", "S 0.00 5.50 0.00", "S -3.18 5.50 0.00", "S 3.17 0.00 0.00"]}}, "orbital_levels_from_the_vacuum_eV": {"about": "A thin slab's edges differ from a thick crystal's, and may be those of either face. An empty level within 1.2 eV of the vacuum is left out.", "r²SCAN+rVV10": {"clean_slab_over_the_whole_zone": {"highest_filled": -6.16, "lowest_empty": -4.4}, "free_adsorbate": {"highest_filled": -8.14, "lowest_empty": -1.6}, "clean_slab_on_the_mesh": {"highest_filled": -6.19, "lowest_empty": -4.34}, "with_the_adsorbate_on_the_mesh": {"highest_filled": -6.17, "lowest_empty": -4.33, "shares_of_those_on_the_adsorbate": [0.01, 0.0]}}, "HSE06": {"clean_slab_over_the_whole_zone": {"highest_filled": -6.38, "lowest_empty": -4.23}, "free_adsorbate": {"highest_filled": -8.85, "lowest_empty": -1.37}, "clean_slab_on_the_mesh": {"highest_filled": -6.44, "lowest_empty": -4.16}, "with_the_adsorbate_on_the_mesh": {"highest_filled": -6.44, "lowest_empty": -4.16, "shares_of_those_on_the_adsorbate": [0.0, 0.0]}}}, "runs_below": "They are those on the slab with its adsorbate, and any that ran out of memory. The references' had like inputs, and are left out with their warnings. The first steps were stopped after six on purpose, which the DFT code can call a failure.", "run_times": ["search for poses with the learned potential PET-MAD-S 1.6.0 and D3 (56 atoms): 659 s on 16 vCPUs (AMD EPYC).", "r²SCAN+rVV10 first steps from several poses in the DFT code, 3 runs (56 atoms): 413 to 705 s each on 8 vCPUs (AMD EPYC).", "r²SCAN+rVV10 relaxation, 4 runs (56 atoms): 58 to 118 s each on 8 vCPUs (AMD EPYC).", "r²SCAN+rVV10 single point, 2 runs (56 atoms): 627 to 750 s each on 8 vCPUs (AMD EPYC).", "rev-vdW-DF2 and RPBE single points (56 atoms): 68 s on 8 vCPUs (AMD EPYC).", "HSE06 single point (56 atoms): 23 s on one H200.", "ωB97M-V single point (56 atoms): 39 s on one H200."]}